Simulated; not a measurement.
{"formula": "C17H10AgF5N4O2", "space_group": "P-1", "property": "point defect", "of": {"defect": "N vacancy", "site_is_one_of": [["N", "2i", 0.1585, 0.8212, 0.5805], ["N", "2i", 0.3246, 0.8751, 0.516], ["N", "2i", 0.3231, 0.298, 0.2274], ["N", "2i", 0.4028, 0.1686, 0.2685]]}, "method": {"name": "DD-RSH-CAM supercell at one k-point, with the atoms held where r²SCAN+rVV10 left them after a search in PBEsol, and corrected for its size", "program": "VASP 6.6.1, with our DFT code for the band gap and the permittivities, and pydefect 0.10.1 for the correction", "known_error": "Seven anion vacancies' levels were 0.2 eV from measured ones on average."}, "notes": ["Charges from +3 to −1 were calculated, in a supercell of 156 atoms whose images lie 10.8 Å apart. There, at one mean-value k-point, away from Γ, VASP relaxed 18 defect structures with PBEsol, and then, with r²SCAN+rVV10, the best at each charge that the defect held. A relaxation stops, often at its first step in the second functional, once it is predicted to gain under 4 meV more in the first or 8 meV in the second, and that gain is counted. One that runs out of steps may have up to 50 meV left. The size correction (after Kumagai and Oba) uses a static permittivity of 3.1 to 4.7 by axis. Of the four sites that N has, only three were calculated.", "Only the nearest neighbours are listed, so longer bonds may be left out.", "The remaining notes are on the crystal's structure and ground state.", "r²SCAN+rVV10 puts Cu's and Ag's filled d levels too high, so such a compound's gap is typically 0.6 to 1.1 eV too narrow, and can close."], "caution": "Some of these results are doubtful; see the notes after them.", "values": {"host_band_gap_eV": 4.59, "stable_charges": [1, 0, -1], "transition_levels": [{"charges": "+1/0", "above_valence_band_eV": 0.77, "below_conduction_band_eV": 3.83}, {"charges": "0/-1", "above_valence_band_eV": 2.95, "below_conduction_band_eV": 1.65}]}, "structure": {"cell": {"a": 5.419, "b": 10.325, "c": 14.999, "alpha": 73.44, "beta": 87.53, "gamma": 83.77}, "sites": [["Ag", "2i", 0.1696, 0.0417, 0.3881], ["C", "2i", 0.0252, 0.3615, 0.0094], ["C", "2i", 0.0862, 0.3774, 0.5635], ["C", "2i", 0.1164, 0.5436, 0.4143], ["C", "2i", 0.1485, 0.586, 0.9347], ["C", "2i", 0.1706, 0.446, 0.9452], ["C", "2i", 0.1985, 0.6913, 0.6297], ["C", "2i", 0.2061, 0.4204, 0.4769], ["C", "2i", 0.2249, 0.811, 0.8236], ["C", "2i", 0.2452, 0.7846, 0.1863], ["C", "2i", 0.2658, 0.8386, 0.2726], ["C", "2i", 0.3011, 0.6755, 0.8659], ["C", "2i", 0.3329, 0.884, 0.0961], ["C", "2i", 0.3813, 0.8855, 0.7575], ["C", "2i", 0.4024, 0.6062, 0.6146], ["C", "2i", 0.4236, 0.3395, 0.4525], ["C", "2i", 0.4633, 0.3718, 0.1621], ["C", "2i", 0.4715, 0.2004, 0.498], ["O", "2i", 0.08, 0.9152, 0.2852], ["O", "2i", 0.4632, 0.8029, 0.3149], ["N", "2i", 0.1585, 0.8212, 0.5805], ["N", "2i", 0.3246, 0.8751, 0.516], ["N", "2i", 0.3231, 0.298, 0.2274], ["N", "2i", 0.4028, 0.1686, 0.2685], ["H", "2i", 0.044, 0.2542, 0.0147], ["H", "2i", 0.0468, 0.8599, 0.8379], ["H", "2i", 0.0566, 0.6565, 0.6818], ["H", "2i", 0.157, 0.2856, 0.6151], ["H", "2i", 0.2029, 0.5757, 0.3463], ["H", "2i", 0.298, 0.4028, 0.9012], ["H", "2i", 0.3311, 0.9921, 0.7233], ["H", "2i", 0.3444, 0.1475, 0.5498], ["H", "2i", 0.3818, 0.4746, 0.1303], ["H", "2i", 0.4188, 0.4997, 0.6534], ["F", "2i", 0.0109, 0.7606, 0.173], ["F", "2i", 0.1768, 0.9978, 0.0734], ["F", "2i", 0.3426, 0.8285, 0.0251], ["F", "2i", 0.3918, 0.665, 0.1962], ["F", "2i", 0.4409, 0.0831, 0.8937]], "relaxed_in": "r²SCAN+rVV10", "starting_structure": "a measured one from the Crystallography Open Database"}, "ground_state": {"method": "r²SCAN+rVV10", "program": "our DFT code", "energy_above_hull_meV_per_atom": 345, "magnetic_order": "none"}, "notes_on_the_results": {"notes": ["VASP then ran DD-RSH-CAM on three of the defect's structures and on the perfect cell, with the atoms held. Those are the states that were stable in r²SCAN or might become so, and the hybrid hasn't tested any other charge. The valence-band top is the perfect cell's highest level, moved by r²SCAN's step from its k-point to the true top, and the gap of 4.6 eV is DD-RSH-CAM's by our DFT code. DD-RSH-CAM's share of exact exchange falls from 100% at short range to 32% at long range, which is the inverse of the crystal's electronic permittivity, and is half way between at 0.4 Å.", "As the Fermi level rises through the gap, the defect's charge goes from +1 to 0, then −1. (+1/0) lies 0.77 eV above the valence-band top and 3.83 eV below the conduction-band bottom. (0/−1) lies 2.95 eV above the valence-band top and 1.65 eV below the conduction-band bottom.", "Counting from the valence-band top, the study from r²SCAN+rVV10's energies, in HSE06's gap of 2.8 eV, has (+1/0) at 0.50 eV; (0/−1) at 1.93 eV. That puts (+1/0) 2.32 eV and (0/−1) 0.89 eV below HSE06's conduction-band bottom.", "At a charge of +1, one H atom nearby moves 1.6 Å towards the site, and then has 1 C at 1.09 Å, and one C and one N have formed a bond of 1.40 Å. At a charge of 0, with one unpaired electron and 59% of the atoms' spin on three C and one N, one H atom nearby moves 1.5 Å towards the site, and then has 1 C at 1.09 Å, and one C and one N have formed a bond of 1.36 Å. At a charge of −1, one H atom nearby moves 1.4 Å towards the site, and then has 1 C at 1.09 Å, and one C and one N have formed a bond of 1.36 Å.", "At a charge of −1, DD-RSH-CAM leaves a force of 1.2 eV/Å, net of any in the perfect cell, on an atom, so that state might gain up to some tenths of an eV by relaxing.", "It didn't settle on every site, so a lower one may have been missed.", "In the study in r²SCAN, the last hole at a charge of +1 is bound hardly more deeply, if at all, than one that traps itself in the perfect crystal, which gains 0.45 eV with its self-interaction avoided. So it may belong or pass to the host, and that charge may not be stable. In our tests on nine oxides of Zn, Cd or main-group metals, DD-RSH-CAM's gap was always wider than the measured one, by 0.7 eV on average. So this gap may be too wide, and levels may lie nearer one edge or both than is given.", "The remaining notes are on the crystal's structure and ground state.", "Its volume ends 7% smaller than in the measured structure from which it began. The calculation leaves out thermal and zero-point expansion."]}, "run_times": {"this_property": ["Our DFT code, r²SCAN DFPT permittivity and Born charges with their ground state (78 atoms, 24 k-points, further k-points of its own for the field's response): 4.4 min on 16 vCPUs (AMD EPYC).", "Our DFT code, RPA@r²SCAN dielectric matrix at one q-point with its ground state (78 atoms, 2 k-points, 3,336 empty bands, 100 eV screening cutoff): 8.2 min on 16 vCPUs (Intel Xeon).", "Our DFT code, DD-RSH-CAM single point (78 atoms, 8 k-points): 3.1 min on 32 vCPUs (AMD EPYC).", "Our DFT code, r²SCAN single point, 2 runs (78 atoms): 12 s (18 k-points) and 31 s (60 k-points) on 16 vCPUs (AMD EPYC).", "Our DFT code, r²SCAN single point with band energies, 3 runs (78 atoms): from 19 s (30 k-points, bands at 4 k-points) to 37 s (18 k-points, bands at 57 k-points) on 16 vCPUs, summing to 84 s.", "Our DFT code, HSE06 single point (78 atoms, 8 k-points): 3.4 min on 32 vCPUs (Intel Xeon).", "Our DFT code, r²SCAN DFPT Γ-point phonons, permittivity and Born charges with their ground state (78 atoms, 24 k-points, further k-points of its own for the field's response): 9.3 min on 16 vCPUs (AMD EPYC).", "pydefect, finite-size charge corrections, 17 runs: 2 to 4 s each on 4 vCPUs, summing to 44 s.", "Its runs, timed or not, include those on the perfect crystal, and the semilocal search for the defect's structures."]}}